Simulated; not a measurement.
{"step": "CH3CH* → CH3* + CH*", "face": "Ru(10-11)", "about": "Part of a network of reactions for the thermal atomic layer deposition of Ru on itself. The slab was cut from the crystal at rev-vdW-DF2's lattice (a = 2.711, c = 4.276 Å), and is 6.5 Å thick, with its lowest 50% of atoms held. In rev-vdW-DF2 its surface energy is 10% above that of the lowest face that was tried, (0001). In rev-vdW-DF2's tests of this slab with Cl, CO and an adatom, a finer k-mesh than the energies' moved an energy of adsorption by up to 0.02 eV (1.0%), a wider cell (where the site was the same) by 0.008 eV (0.4%), and more held layers by 0.09 eV (4.8%), where the percentages are of those energies' mean size.", "method": "Plane-wave PAW DFT in our DFT code. rev-vdW-DF2 made the structures and vibrations, from starts that learned potentials proposed, and r²SCAN+rVV10, optB88-vdW and RPBE are single points on those structures. optB88-vdW is close kin to rev-vdW-DF2, so their agreement shows little, and RPBE has no dispersion, so it binds large fragments too weakly. A star marks what is adsorbed. Each fragment is alone in its cell on a clean face, where a film that grows is crowded and rough. Energies are electronic, with no zero-point energy unless they say so. The slab is Ru56, with its lowest 28 atoms held, in a cell of 0.93 nm² by 22.5 Å, with a dipole correction. Its k-mesh is 2×2 shifted for structures and 3×3 for energies, which are extrapolated from a Gaussian smearing of 0.2 eV. Each energy had a search for lower electronic states. rev-vdW-DF2's also tested for a magnet, and the other methods have spin only where it found one. Wavenumbers are with the slab held still, so by the reduced mass the stretch of a bond to one of its atoms is too low, by up to about half where that atom is much the lighter. Reactants and products are each at their lowest found, and apart, from runs that aren't among those timed here. Atoms count as bonded within 1.22 times the sum of their covalent radii plus 0.1 Å, and hollows of different stacking aren't told apart.", "search": "The learned potential PET-MAD began 18 scans and 40 guesses with the bonds half made, and refined the lowest, which it also tried at 24 other places. Another learned potential climbed from 32 copies of the lowest tops. DFT tried 3 of the lowest paths, and a lower one may exist. Moves between sites and conformers are taken to be faster than the step. One calculator jumped between all these structures, which is the likely cause of any warning on its trajectory's energy.", "known_errors": ["Against 15 barriers of small molecules on Ru, Rh, Ir and NiAl, derived from measurements (three are those of functionals that match molecular beams, one of them RPBE), the mean absolute error was 0.41 eV (46% of the mean size) in rev-vdW-DF2, 0.50 (55%) in r²SCAN+rVV10, 0.35 (39%) in optB88-vdW and 0.16 (18%) in RPBE. On average rev-vdW-DF2 put the 7 from the gas 0.56 eV (77%) too low, the 5 splittings on the surface 0.29 eV (31%) too low and the 3 recombinations 0.28 eV (22%) too high. In rev-vdW-DF2, 29 differences between them of over 0.2 eV (0.87 on average) were 58% off, and 86% had the right sign. So rev-vdW-DF2 missed our pass mark (0.2 eV and 25%, with differences under 50% off and 85% right in sign). RPBE met it. Trends between faces are barely tested. No measured case had a halogen, a precursor or a large ligand, or was on Mo or a silicide.", "A random 162 steps were searched again on PET-MAD alone, about three times as hard and from another seed. In rev-vdW-DF2 its top was over 0.1 eV lower (about 14% of a typical barrier) in 24, and that much higher in 11. Only 10 of the lower ones were converged saddles that lead to the products, and those were at most 0.5 eV lower.", "As a test of the program alone, VASP made r²SCAN+rVV10 single points on the same structures for 1099 steps of smaller fragments without spin. Its barriers differed from our DFT code's by a mean 0.004 eV (0.6% of their mean size), and by at most 0.03."], "outcome": "The top is a saddle that was converged on DFT's forces, with a negative curvature along its mode. DFT relaxations from its two sides gave the structures before and after it. Those could stop at 0.05 eV/Å, so either may be a shelf and no true minimum.", "top_above_the_reactants_eV": {"rev-vdW-DF2": 0.94, "r²SCAN+rVV10": 0.99, "optB88-vdW": 0.92, "RPBE": 1.0, "range": "0.08 eV, 8% of their mean size (0.07 eV without RPBE)"}, "reaction_energy_eV": {"rev-vdW-DF2": -0.94, "r²SCAN+rVV10": -1.09, "optB88-vdW": -0.82, "RPBE": -0.65, "range": "0.44 eV, 50% of their mean size (0.27 eV without RPBE)", "signs": "agree"}, "rates": {"about": "By transition-state theory, at kT/h over the highest in free energy of the top and the two sides, with no tunnelling, diffusion or count of equivalent paths. Where two fragments meet, a constant is per site, and is to be multiplied by both coverages. The adsorbate's atoms vibrate harmonically on a rigid slab, with imaginary modes and those under 50 cm⁻¹ raised to that, which understates the entropy of what is loosely bound.", "°C": [200, 300, 400], "forward": {"rev-vdW-DF2_zero_point_change_to_the_top_eV": -0.04, "rev-vdW-DF2_prefactor_over_the_top_at_300_°C_per_s": "5.8e+12", "log10_rate_constant_per_s": {"rev-vdW-DF2": [3.1, 4.8, 6.0], "r²SCAN+rVV10": [2.6, 4.4, 5.7], "optB88-vdW": [3.2, 5.0, 6.2], "RPBE": [2.4, 4.3, 5.6], "range": [0.8, 0.7, 0.6], "range_without_RPBE": [0.6, 0.6, 0.5]}}, "backward": {"rev-vdW-DF2_zero_point_change_to_the_top_eV": 0.07, "rev-vdW-DF2_prefactor_over_the_top_at_300_°C_per_s": "1.6e+13", "log10_rate_constant_per_s": {"rev-vdW-DF2": [-7.5, -3.9, -1.3], "r²SCAN+rVV10": [-9.7, -5.6, -2.8], "optB88-vdW": [-6.1, -2.7, -0.4], "RPBE": [-5.2, -1.9, 0.3], "range": [4.5, 3.7, 3.1], "range_without_RPBE": [3.6, 2.9, 2.4]}}}, "in_rev-vdW-DF2": {"apart": {"CH3CH*": "C to 3 Ru; H to 1 Ru", "CH3*": "C to 3 Ru", "CH*": "C to 4 Ru"}, "along_the_path": {"before": {"eV_against_the_top_on_the_structures_mesh": -0.8, "parting_C1–C3_Å": 1.51, "bonded": "C to 3 Ru; H to 1 Ru; C to 1 Ru"}, "top": {"eV_against_the_top_on_the_structures_mesh": 0.0, "parting_C1–C3_Å": 2.0, "bonded": "C to 3 Ru; C to 1 Ru"}, "after": {"eV_against_the_top_on_the_structures_mesh": -1.1, "parting_C1–C3_Å": 2.95, "bonded": "C to 3 Ru; C to 2 Ru; H to 1 Ru"}}, "at_the_top": {"bonds_to_the_slab_Å": {"C1–Ru(s)": [2.02, 2.05, 2.1], "C3–Ru(s)": [2.26]}, "own_bonds_Å": {"C1–H2": 1.1, "C3–H4": 1.09, "C3–H5": 1.09, "C3–H6": 1.11}, "bader_charge_e": -0.45, "bader_charges_e": {"C1": -0.48, "H2": 0.08, "C3": -0.17, "H4": 0.04, "H5": 0.04, "H6": 0.04}, "work_function_eV": {"clean": 5.2, "with_it": 4.72}, "d_band_centre_of_the_bonded_atoms_when_clean_eV": -1.38, "largest_move_of_a_slab_atom_Å": 0.14, "wavenumbers_cm-1": "462i 90 227 251 322 387 487 575 716 794 980 1150 1356 1392 2829 2987 3021 3095", "structure_Å": "C1 0.00 0.00 1.32; H2 -0.45 0.33 2.27; C3 0.91 -1.43 2.39; H4 0.03 -1.83 2.89; H5 1.45 -0.69 2.98; H6 1.61 -2.27 2.16; Ru(s) -1.30 -0.09 -0.26; Ru(s) 0.90 1.30 0.07; Ru(s) 0.93 -1.46 0.13"}}, "run_times": ["a search for a fragment's poses with the learned potential PET-MAD (62 atoms): 131 s on 16 vCPUs (AMD EPYC).", "a search for a step's saddles with the learned potential PET-MAD (62 atoms): 663 s on 16 vCPUs (Intel Xeon).", "rev-vdW-DF2 search for a saddle and its ends in our DFT code, with the learned potential PET-MAD choosing the steps (62 atoms): 466 s on 16 vCPUs (AMD EPYC).", "rev-vdW-DF2 relaxation of a slab in our DFT code (56 atoms): 27 s on 16 vCPUs (AMD EPYC).", "rev-vdW-DF2 single point on a slab in our DFT code, with a search for lower electronic states, 3 runs (56 to 62 atoms): 19 to 1,611 s each on 16 vCPUs (AMD EPYC, Intel Xeon).", "r²SCAN+rVV10 single point on a slab in our DFT code, with a search for lower electronic states, 2 runs (56 to 62 atoms): 134 to 404 s each on 16 vCPUs (AMD EPYC, Intel Xeon).", "optB88-vdW single point on a slab in our DFT code, with a search for lower electronic states, 2 runs (56 to 62 atoms): 36 to 45 s each on 16 vCPUs (AMD EPYC).", "RPBE single point on a slab in our DFT code, with a search for lower electronic states, 2 runs (56 to 62 atoms): 30 to 65 s each on 16 vCPUs (AMD EPYC, Intel Xeon).", "searches for saddles and their ends with a learned potential, and not DFT (62 atoms): 19 s on one shared H100.", "rev-vdW-DF2 force constants of an adsorbate by finite differences in our DFT code (62 atoms): 550 s on 16 vCPUs (Intel Xeon)."]}